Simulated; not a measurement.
{"title": "The resistivity that dilute N adds to Al2Lu", "method": "Plane-wave PAW DFT in our DFT code, at 570 eV with a Fermi–Dirac smearing of 0.1 eV. In a small cell of 96 sites, r²SCAN relaxed each defect from one or more shaken starts with no symmetry, and the lowest end was searched for lower electronic and magnetic states in each functional but LAK, which is run without spin, and only where r²SCAN finds no moment. A moment that gains under 0.01 eV is dropped. That form, and up to two within 0.2 eV of it, were then relaxed with their symmetry held in a large cell of 192 sites at the crystal's own lattice, which chose between them. The resistivity is that of a lone defect in the infinite metal, to all orders in the large cell's self-consistent potential (on 3×3×3 k-points), and is averaged over its equivalent sites and orientations. One at.% is one defect for each 100 of the crystal's atoms. PBEsol, RPBE and LAK take the same structure, scaled to their own volume of the crystal. It's the cold, dilute limit, with no phonons, clusters or Kondo effect, and with no spin–orbit coupling unless that is named.", "our tests": "In our r²SCAN tests on about ten symmetric defects in six good metals, a denser mesh or a smearing of 0.04 eV changed the resistivity by at most 2%, and a cell of half the size by at most 4% (or 5% for one very weak scatterer). On 28 impurities' places, about twice as many fresh starts of the same kinds found nothing lower by more than about 0.01 eV, but other kinds of start often did. The functionals' spread is no bound on the error. Every guest between the sites also had a separate search, which began with it in a host atom's place. That found a lower form for about one in twelve, all in compounds, and their records give that form or tell of it. About half of all the guests between the sites also had a wider search in VASP, which led to a form lower than ours for about 4% of them, so some of the rest probably have one too. Where H, B, C, N, O, F, P, S, Cl or Ar stands for a host atom, it was also searched from farther off that site. That found a lower form or pair at about one site in five, as their records say. Other guests had that search only in a few roomy hosts. About 600 of the searched sites also had a wider search in VASP, which led to a still lower form or pair at about 4% of them, so some of the rest probably have one too.", "lab check": "This method passed its lab check on elemental metals. The main method differed from the measured residual resistivities of 67 solutes and vacancies, in 12 elemental metals, by 30% on average, where our limit for passing is 35%. The 6 vacancies were off by a factor of 1.6 on average (5 too high), and the 12 solutes in cobalt by a factor of 1.6 on average (11 too low). The worst was a magnetic solute, too low by a factor of 4.9 in r²SCAN, but within a quarter in three other functionals. The main method differed from 6 less certain values, among them Ru's only two, by a factor of 2.3 on average. We found no measurement for Rh, Ir or a compound.", "host": {"formula": "Al2Lu", "structure": "C15", "space group": "Fd-3m (227)", "a, b and c in r²SCAN, Å": [7.704, 7.704, 7.704]}, "defects": [{"defect": "N between the sites", "the added resistivity in the dilute limit, in µΩ·cm per at.%, as a mean over directions": {"r²SCAN": 24.6, "PBEsol": 24.2, "RPBE": 23.5, "LAK": 24.2}, "the methods' range, as % of their mean": 5, "that resistivity from the small cell, in r²SCAN": {"relaxed": 24.7}, "the relaxed defect, in r²SCAN": {"nearest atoms' distances from it, Å (and those of their sites in the perfect crystal)": ["2 Al at 1.88 (1.69)", "1 Lu at 2.11 (1.89)"], "largest move of a host atom, Å": 0.25, "swelling of the crystal at a fixed number of sites, Å³, from the stress": 8.7, "Bader charge, e": -2.24, "host atoms' median Bader charges, e": {"Lu": 1.3, "Al": -0.64}}, "search": {"starts": 7, "of which ended in this form": 3, "next lowest ends, in r²SCAN": [{"eV higher, in the small cell": 0.57, "nearest atoms": {"Al": 3, "Lu": 1}, "shortest distance, Å": 1.91}]}}, {"defect": "N beside a vacancy on the Lu site", "the added resistivity in the dilute limit, in µΩ·cm per at.%, as a mean over directions": {"r²SCAN": 47.3, "PBEsol": 48.4, "RPBE": 45.4, "LAK": 45.5}, "the methods' range, as % of their mean": 6, "that resistivity from the small cell, in r²SCAN": {"relaxed": 47.2, "with the host's atoms left on their sites": 36.8}, "the relaxed defect, in r²SCAN": {"nearest atoms' distances from it, Å (and those of their sites in the perfect crystal)": ["2 Al at 1.89 (1.72)", "2 Lu at 2.21 (2.72)"], "largest move of a host atom, Å": 0.57, "distance from the site's middle, Å": 1.85, "swelling of the crystal at a fixed number of sites, Å³, from the stress": 4.3}, "search": {"starts": 8, "of which ended in this form": 2, "next lowest ends, in r²SCAN": [{"eV higher, in the small cell": 0.43, "nearest atoms": {"Al": 3}, "shortest distance, Å": 1.9}, {"eV higher, in the small cell": 0.47, "nearest atoms": {"Al": 3, "Lu": 1}, "shortest distance, Å": 1.93}, {"eV higher, in the small cell": 1.29, "nearest atoms": {"Al": 3, "Lu": 1}, "shortest distance, Å": 1.88}]}}, {"defect": "N bound to a vacancy on the Al site", "the added resistivity in the dilute limit, in µΩ·cm per at.%, as a mean over directions": {"r²SCAN": 46.0, "PBEsol": 44.9, "RPBE": 43.8, "LAK": 45.6}, "the methods' range, as % of their mean": 5, "that resistivity from the small cell, in r²SCAN": {"relaxed": 46.1, "with the host's atoms left on their sites": 46.1}, "the relaxed defect, in r²SCAN": {"nearest atoms' distances from it, Å (and those of their sites in the perfect crystal)": ["2 Al at 1.86 (1.65)", "1 Lu at 2.16 (2.06)", "1 Lu at 2.22 (2.36)"], "largest move of a host atom, Å": 0.23, "distance from the site's middle, Å": 2.96, "swelling of the crystal at a fixed number of sites, Å³, from the stress": 5.7}, "search": {"starts": 6, "of which ended in this form": 3, "next lowest ends, in r²SCAN": [{"eV higher, in the small cell": 0.25, "nearest atoms": {"Al": 1, "Lu": 1}, "shortest distance, Å": 1.85}, {"eV higher, in the small cell": 1.57, "nearest atoms": {"Al": 1, "Lu": 2}, "shortest distance, Å": 1.87}]}}], "where it sits": {"about": "Each place's energy over the lowest one's, in eV, with any host atom that it replaces returned to the crystal. Vibrations are left out, and this doesn't say how much dissolves. The energies depend on the host's chemical potentials, and are given at the two outer bounds, where one of its own point defects costs nothing. A compound that forms a second phase first can stop an eV or more short of either. A functional is left out if those defects lack it, or if in it they would form by themselves. A place that is lowest at both bounds is lowest at any composition, and otherwise these don't settle it.", "at the bound that is rich in Al": {"between the sites": {"r²SCAN": 0.0, "PBEsol": 0.0, "RPBE": 0.0}, "beside a vacancy on the Lu site": {"r²SCAN": 0.89, "PBEsol": 1.14, "RPBE": 0.77}, "bound to a vacancy on the Al site": {"r²SCAN": 2.13, "PBEsol": 2.02, "RPBE": 1.84}}, "at the bound that is rich in Lu": {"between the sites": {"r²SCAN": 0.0, "PBEsol": 0.0, "RPBE": 0.0}, "beside a vacancy on the Lu site": {"r²SCAN": 3.21, "PBEsol": 3.18, "RPBE": 2.75}, "bound to a vacancy on the Al site": {"r²SCAN": 0.98, "PBEsol": 1.0, "RPBE": 0.85}}, "halfway between those": {"between the sites": {"r²SCAN": 0.0, "PBEsol": 0.0, "RPBE": 0.0}, "beside a vacancy on the Lu site": {"r²SCAN": 2.05, "PBEsol": 2.16, "RPBE": 1.76}, "bound to a vacancy on the Al site": {"r²SCAN": 1.55, "PBEsol": 1.51, "RPBE": 1.34}}}, "series": ["The resistivity of N between the sites in conductors for wiring", "The resistivity of foreign atoms between the sites of Al2Lu", "The resistivity of N in place of an atom in conductors for wiring", "The resistivity of foreign atoms on the Lu site of Al2Lu", "The resistivity of foreign atoms on the Al site of Al2Lu"], "structures, in r²SCAN": {"crystal": {"primitive vectors, Å": [[0.0, 3.8518, 3.8518], [3.8518, 0.0, 3.8518], [3.8518, 3.8518, 0.0]], "atoms, Å": ["Lu 3.8518 3.8518 3.8518", "Lu 5.7778 5.7778 5.7778", "Al 0.963 0.963 0.963", "Al 2.8889 0.963 2.8889", "Al 2.8889 2.8889 0.963", "Al 0.963 2.8889 2.8889"], "supercell, in primitive vectors": [[-2, 2, -2], [2, -2, -2], [-2, -2, 2]]}, "N between the sites": {"place in the crystal, Å": [3.852, 3.852, 1.967], "nearest atoms, from there": ["N 0 0 0", "Al 1.057 1.057 -1.133", "Al -1.057 -1.057 -1.133", "Lu 0 0 2.112", "Lu 1.748 -1.748 -0.031", "Lu -1.748 1.748 -0.031", "Al 2.963 1.05 0.948", "Al 1.05 2.963 0.948", "Al -1.05 -2.963 0.948", "Al -2.963 -1.05 0.948", "Al -0.962 0.962 -3.004", "Al 0.962 -0.962 -3.004", "Al -2.889 0.949 2.861", "Al -0.949 2.889 2.861", "Al 0.949 -2.889 2.861", "Al 2.889 -0.949 2.861", "Al 2.93 2.93 -0.987", "Al -2.93 -2.93 -0.987", "Lu 0.007 3.853 -1.968", "Lu -0.007 -3.853 -1.968", "Lu -3.853 -0.007 -1.968", "Lu 3.853 0.007 -1.968", "Lu -1.954 -1.954 3.824", "Lu 1.954 1.954 3.824", "Lu -1.933 -1.933 -3.919", "Lu 1.933 1.933 -3.919"]}, "N beside a vacancy on the Lu site": {"place in the crystal, Å": [3.852, 3.852, 3.852], "nearest atoms, from there": ["N 0 1.845 0", "Lu -1.561 1.695 -1.561", "Lu 1.561 1.695 1.561", "Lu 1.849 -1.835 -1.849", "Lu -1.849 -1.835 1.849", "Al 0.983 -2.922 0.983", "Al -0.983 -2.922 -0.983", "Al 2.939 -1.016 0.964", "Al 0.964 -1.016 2.939", "Al -0.964 -1.016 -2.939", "Al -2.939 -1.016 -0.964", "Al -3.011 0.96 1.081", "Al -1.081 0.96 3.011", "Al 1.081 0.96 -3.011", "Al 3.011 0.96 -1.081", "Al -1.066 2.986 1.066", "Al 1.066 2.986 -1.066", "Al 4.795 0.962 0.951", "Al -0.951 0.962 -4.795", "Al 0.951 0.962 4.795", "Al -4.795 0.962 -0.951", "Al -0.966 -4.801 0.966", "Al 0.966 -4.801 -0.966"]}, "N bound to a vacancy on the Al site": {"place in the crystal, Å": [0.963, 0.963, 0.963], "nearest atoms, from there": ["Al -1.852 0.045 -1.852", "Al 0.027 -1.874 -1.884", "Al -1.884 -1.874 0.027", "Al 2.017 1.747 -0.105", "Al -0.105 1.747 2.017", "Al 1.894 -0.079 1.894", "N 0.707 2.788 0.707", "Lu -0.862 2.895 -0.862", "Lu 0.977 -2.921 0.977", "Lu 2.94 -1.004 -1.003", "Lu -1.003 -1.004 2.94", "Lu 1.004 0.966 -2.976", "Lu -2.976 0.966 1.004", "Al -1.91 1.935 -3.837", "Al -3.837 1.935 -1.91", "Al 1.941 -3.849 -1.931", "Al -1.931 -3.849 1.941", "Al 1.927 -1.947 3.854", "Al 3.854 -1.947 1.927", "Al 1.943 -1.93 -3.86", "Al -3.86 -1.93 1.943", "Al -1.989 1.941 3.889", "Al 3.889 1.941 -1.989", "Al 2.02 3.879 -2.023", "Al -2.023 3.879 2.02", "Lu 2.772 2.867 2.772", "Lu -0.95 -4.79 -0.95"]}}, "run_times": ["r²SCAN relaxation of the perfect crystal in our DFT code (6 atoms): 14 s on 8 vCPUs (AMD EPYC).", "r²SCAN relaxations from several starts, without symmetry, in our DFT code, 3 runs (96 to 97 atoms): 2,963 to 4,454 s each on 16 vCPUs (AMD EPYC, AMD EPYC 9755, Intel Xeon 6975P-C).", "r²SCAN search for lower electronic states in our DFT code, 3 runs (96 to 97 atoms): 359 to 1,046 s each on 16 vCPUs (AMD EPYC, Intel Xeon).", "PBEsol stresses of the perfect crystal, for its volume, in our DFT code (6 atoms): 21 s on 8 vCPUs (AMD EPYC).", "PBEsol search for lower electronic states in our DFT code, 3 runs (96 to 97 atoms): 251 to 554 s each on 16 vCPUs (AMD EPYC, AMD EPYC 9755, Intel Xeon).", "RPBE stresses of the perfect crystal, for its volume, in our DFT code (6 atoms): 22 s on 8 vCPUs (AMD EPYC).", "RPBE search for lower electronic states in our DFT code, 3 runs (96 to 97 atoms): 257 to 636 s each on 16 vCPUs (AMD EPYC, Intel Xeon 6975P-C).", "r²SCAN relaxation in our DFT code, 2 runs (192 to 193 atoms): 481 to 1,271 s each on 16 vCPUs (Intel Xeon 6975P-C, Intel Xeon Platinum 8259CL).", "r²SCAN residual resistivity in our DFT code, 8 runs (96 to 193 atoms): 289 to 1,422 s each on 16 vCPUs (AMD EPYC, Intel Xeon, Intel Xeon 6975P-C, Intel Xeon Platinum 8488C).", "PBEsol residual resistivity in our DFT code, 3 runs (192 to 193 atoms): 373 to 1,370 s each on 16 vCPUs (AMD EPYC, AMD EPYC 9755, Intel Xeon Platinum 8488C).", "RPBE residual resistivity in our DFT code, in which at least one calculation stopped for want of memory: 631 s on 16 vCPUs (AMD EPYC 9755).", "RPBE residual resistivity in our DFT code (193 atoms): 29 s on one H100.", "LAK stresses of the perfect crystal, for its volume, in our DFT code (6 atoms): 20 s on 8 vCPUs (Intel Xeon).", "LAK residual resistivity in our DFT code, in which at least one calculation stopped for want of memory, 2 runs: 300 to 859 s each on 16 vCPUs (AMD EPYC 9755, Intel Xeon).", "LAK residual resistivity in our DFT code, 2 runs (192 to 193 atoms): 41 s each on one H100.", "r²SCAN single point on the perfect supercell in our DFT code, 2 runs (96 to 192 atoms): 21 to 45 s each on 16 vCPUs (AMD EPYC).", "PBEsol single point on the perfect supercell in our DFT code (192 atoms): 30 s on 16 vCPUs (AMD EPYC).", "RPBE single point on the perfect supercell in our DFT code (192 atoms): 34 s on 16 vCPUs (AMD EPYC).", "r²SCAN stresses of the perfect crystal, for its volume, in our DFT code (6 atoms): 19 s on 8 vCPUs (AMD EPYC).", "RPBE residual resistivity in our DFT code, 2 runs (192 atoms): 749 to 867 s each on 16 vCPUs (Intel Xeon 6975P-C).", "LAK residual resistivity in our DFT code (192 atoms): 860 s on 16 vCPUs (Intel Xeon 6975P-C).", "r²SCAN relaxation in our DFT code, in which at least one calculation stopped for want of memory: 266 s on 16 vCPUs (Intel Xeon 6975P-C).", "r²SCAN relaxation in our DFT code (192 atoms): 29 s on one H100."]}